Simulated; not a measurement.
{"formula": "K2SO4", "space_group": "Pnma", "property": "infrared spectrum", "method": {"name": "r²SCAN, from the harmonic vibrations at Γ and the Born charges", "program": "dft", "known_error": "In our tests of r²SCAN on 200 measured infrared and Raman lines of 41 crystals, half of the frequencies were within 1.6% and nine in ten within 7%, soft ones worst, but no intensity was compared with a measurement."}, "notes": ["By symmetry, the optical modes are 13Ag + 8B1g + 13B2g + 8B3g, seen in Raman spectra alone; 12B1u + 7B2u + 12B3u, seen in infrared spectra alone; and 8Au, seen in neither.", "Only a few kinds of bond are examined in naming a mode's motion, so it may also stretch others.", "The lines are at their harmonic, transverse frequencies. Stability away from Γ wasn't calculated. Intensities are areas, averaged over directions and for a mole of the formula as it's written. A relative one has the largest as 100, and is null where symmetry forbids the line. Brackets give the direction of the field that is absorbed. Only the main shares of the kinetic energy are given.", "The remaining notes are on the crystal's structure and ground state.", "The gap in r²SCAN is typically 20 to 30% too narrow, by our tests."], "caution": "Some of these results are doubtful; see the notes after them.", "structure": {"cell": {"a": 7.459, "b": 5.74, "c": 10.038}, "sites": [["K", "4c", 0.0115, 0.25, 0.2013], ["K", "4c", 0.3295, 0.25, 0.9105], ["S", "4c", 0.2672, 0.25, 0.58], ["O", "4c", 0.2013, 0.25, 0.4399], ["O", "4c", 0.4652, 0.25, 0.5834], ["O", "8d", 0.1976, 0.0388, 0.6482]], "relaxed_in": "r²SCAN", "starting_structure": "a measured one from the Crystallography Open Database"}, "values": {"infrared_active_lines": 31, "strongest_line_cm-1": 1102, "its_intensity_km_per_mol": 744, "total_intensity_km_per_mol": 2855, "highest_polar_longitudinal_frequency_cm-1": 1189, "lines": [{"frequency_cm-1": 47, "symmetry": "Au", "relative_intensity": null, "raman_active": false, "kinetic_energy": "O 64%, K 24%"}, {"frequency_cm-1": 50, "symmetry": "Ag", "relative_intensity": null, "raman_active": true, "kinetic_energy": "O 54%, K 38%"}, {"frequency_cm-1": 69, "symmetry": "B1u (∥ c)", "relative_intensity": 0, "raman_active": false, "kinetic_energy": "K 42%, O 39%, S 18%"}, {"frequency_cm-1": 73, "symmetry": "B3g", "relative_intensity": null, "raman_active": true, "kinetic_energy": "O 50%, K 45%"}, {"frequency_cm-1": 76, "symmetry": "B1g", "relative_intensity": null, "raman_active": true, "kinetic_energy": "O 48%, K 36%, S 16%"}, {"frequency_cm-1": 85, "symmetry": "B2u (∥ b)", "relative_intensity": 3, "raman_active": false, "kinetic_energy": "O 85%", "motion": "turns SO₄ groups"}, {"frequency_cm-1": 88, "symmetry": "Au", "relative_intensity": null, "raman_active": false, "kinetic_energy": "O 48%, K 43%"}, {"frequency_cm-1": 90, "symmetry": "B2g", "relative_intensity": null, "raman_active": true, "kinetic_energy": "K 53%, O 44%"}, {"frequency_cm-1": 92, "symmetry": "B3g", "relative_intensity": null, "raman_active": true, "kinetic_energy": "O 79%, K 21%", "motion": "turns SO₄ groups"}, {"frequency_cm-1": 96, "symmetry": "Ag", "relative_intensity": null, "raman_active": true, "kinetic_energy": "O 40%, K 37%, S 23%", "motion": "shifts SO₄ groups"}, {"frequency_cm-1": 102, "symmetry": "B1g", "relative_intensity": null, "raman_active": true, "kinetic_energy": "K 75%, O 20%"}, {"frequency_cm-1": 102, "symmetry": "B3g", "relative_intensity": null, "raman_active": true, "kinetic_energy": "O 56%, K 27%, S 17%"}, {"frequency_cm-1": 102, "symmetry": "B3u (∥ a)", "relative_intensity": 0, "raman_active": false, "kinetic_energy": "K 73%, O 25%"}, {"frequency_cm-1": 105, "symmetry": "B1g", "relative_intensity": null, "raman_active": true, "kinetic_energy": "O 84%, K 15%", "motion": "turns SO₄ groups"}, {"frequency_cm-1": 107, "symmetry": "B2u (∥ b)", "relative_intensity": 0, "raman_active": false, "kinetic_energy": "O 87%", "motion": "turns SO₄ groups"}, {"frequency_cm-1": 108, "symmetry": "B2g", "relative_intensity": null, "raman_active": true, "kinetic_energy": "K 58%, O 30%"}, {"frequency_cm-1": 110, "symmetry": "Ag", "relative_intensity": null, "raman_active": true, "kinetic_energy": "K 90%"}, {"frequency_cm-1": 111, "symmetry": "Ag", "relative_intensity": null, "raman_active": true, "kinetic_energy": "K 78%, O 20%"}, {"frequency_cm-1": 113, "symmetry": "B1u (∥ c)", "relative_intensity": 5, "raman_active": false, "kinetic_energy": "K 53%, O 43%"}, {"frequency_cm-1": 117, "symmetry": "B2g", "relative_intensity": null, "raman_active": true, "kinetic_energy": "O 41%, K 39%, S 19%"}, {"frequency_cm-1": 118, "symmetry": "Au", "relative_intensity": null, "raman_active": false, "kinetic_energy": "O 67%, K 33%", "motion": "turns SO₄ groups"}, {"frequency_cm-1": 121, "symmetry": "B1u (∥ c)", "relative_intensity": 0, "raman_active": false, "kinetic_energy": "O 58%, K 40%"}, {"frequency_cm-1": 122, "symmetry": "B3u (∥ a)", "relative_intensity": 3, "raman_active": false, "kinetic_energy": "K 60%, O 33%"}, {"frequency_cm-1": 125, "symmetry": "B2g", "relative_intensity": null, "raman_active": true, "kinetic_energy": "K 54%, O 42%"}, {"frequency_cm-1": 126, "symmetry": "Au", "relative_intensity": null, "raman_active": false, "kinetic_energy": "K 58%, O 40%"}, {"frequency_cm-1": 128, "symmetry": "B3u (∥ a)", "relative_intensity": 0, "raman_active": false, "kinetic_energy": "K 57%, O 38%"}, {"frequency_cm-1": 130, "symmetry": "Ag", "relative_intensity": null, "raman_active": true, "kinetic_energy": "O 52%, K 27%, S 21%", "motion": "shifts SO₄ groups"}, {"frequency_cm-1": 133, "symmetry": "B3u (∥ a)", "relative_intensity": 0, "raman_active": false, "kinetic_energy": "K 66%, O 34%"}, {"frequency_cm-1": 135, "symmetry": "B2u (∥ b)", "relative_intensity": 4, "raman_active": false, "kinetic_energy": "K 80%, O 17%"}, {"frequency_cm-1": 139, "symmetry": "B1g", "relative_intensity": null, "raman_active": true, "kinetic_energy": "O 82%", "motion": "turns SO₄ groups"}, {"frequency_cm-1": 140, "symmetry": "B3g", "relative_intensity": null, "raman_active": true, "kinetic_energy": "K 62%, O 28%"}, {"frequency_cm-1": 142, "symmetry": "B1u (∥ c)", "relative_intensity": 6, "raman_active": false, "kinetic_energy": "K 59%, O 30%"}, {"frequency_cm-1": 145, "symmetry": "Au", "relative_intensity": null, "raman_active": false, "kinetic_energy": "O 49%, K 43%"}, {"frequency_cm-1": 146, "symmetry": "B2g", "relative_intensity": null, "raman_active": true, "kinetic_energy": "O 41%, K 39%, S 20%", "motion": "shifts SO₄ groups"}, {"frequency_cm-1": 146, "symmetry": "B3g", "relative_intensity": null, "raman_active": true, "kinetic_energy": "O 55%, K 45%"}, {"frequency_cm-1": 150, "symmetry": "B2u (∥ b)", "relative_intensity": 13, "raman_active": false, "kinetic_energy": "K 49%, O 43%"}, {"frequency_cm-1": 155, "symmetry": "B3u (∥ a)", "relative_intensity": 6, "raman_active": false, "kinetic_energy": "K 44%, O 36%, S 21%", "motion": "shifts SO₄ groups"}, {"frequency_cm-1": 160, "symmetry": "Ag", "relative_intensity": null, "raman_active": true, "kinetic_energy": "K 66%, O 30%"}, {"frequency_cm-1": 161, "symmetry": "B1g", "relative_intensity": null, "raman_active": true, "kinetic_energy": "K 64%, O 33%"}, {"frequency_cm-1": 161, "symmetry": "B1u (∥ c)", "relative_intensity": 7, "raman_active": false, "kinetic_energy": "K 73%, O 20%"}, {"frequency_cm-1": 168, "symmetry": "Ag", "relative_intensity": null, "raman_active": true, "kinetic_energy": "K 63%, O 30%"}, {"frequency_cm-1": 172, "symmetry": "B2g", "relative_intensity": null, "raman_active": true, "kinetic_energy": "K 77%, O 18%"}, {"frequency_cm-1": 177, "symmetry": "B3u (∥ a)", "relative_intensity": 11, "raman_active": false, "kinetic_energy": "K 56%, O 30%"}, {"frequency_cm-1": 186, "symmetry": "B1u (∥ c)", "relative_intensity": 0, "raman_active": false, "kinetic_energy": "K 87%"}, {"frequency_cm-1": 187, "symmetry": "B2g", "relative_intensity": null, "raman_active": true, "kinetic_energy": "K 80%, O 16%"}, {"frequency_cm-1": 440, "symmetry": "Ag", "relative_intensity": null, "raman_active": true, "kinetic_energy": "O 100%", "motion": "bends SO₄ groups"}, {"frequency_cm-1": 441, "symmetry": "B3u (∥ a)", "relative_intensity": 0, "raman_active": false, "kinetic_energy": "O 100%", "motion": "bends SO₄ groups"}, {"frequency_cm-1": 443, "symmetry": "Au", "relative_intensity": null, "raman_active": false, "kinetic_energy": "O 100%", "motion": "bends SO₄ groups"}, {"frequency_cm-1": 444, "symmetry": "B2u (∥ b)", "relative_intensity": 0, "raman_active": false, "kinetic_energy": "O 100%", "motion": "bends SO₄ groups"}, {"frequency_cm-1": 445, "symmetry": "B2g", "relative_intensity": null, "raman_active": true, "kinetic_energy": "O 100%", "motion": "bends SO₄ groups"}, {"frequency_cm-1": 449, "symmetry": "B1u (∥ c)", "relative_intensity": 0, "raman_active": false, "kinetic_energy": "O 100%", "motion": "bends SO₄ groups"}, {"frequency_cm-1": 449, "symmetry": "B1g", "relative_intensity": null, "raman_active": true, "kinetic_energy": "O 100%", "motion": "bends SO₄ groups"}, {"frequency_cm-1": 450, "symmetry": "B3g", "relative_intensity": null, "raman_active": true, "kinetic_energy": "O 100%", "motion": "bends SO₄ groups"}, {"frequency_cm-1": 601, "symmetry": "B1u (∥ c)", "relative_intensity": 7, "raman_active": false, "kinetic_energy": "O 77%, S 23%", "motion": "bends SO₄ groups"}, {"frequency_cm-1": 604, "symmetry": "Ag", "relative_intensity": null, "raman_active": true, "kinetic_energy": "O 78%, S 22%", "motion": "bends SO₄ groups"}, {"frequency_cm-1": 605, "symmetry": "Au", "relative_intensity": null, "raman_active": false, "kinetic_energy": "O 77%, S 23%", "motion": "bends SO₄ groups"}, {"frequency_cm-1": 605, "symmetry": "B2u (∥ b)", "relative_intensity": 9, "raman_active": false, "kinetic_energy": "O 77%, S 23%", "motion": "bends SO₄ groups"}, {"frequency_cm-1": 606, "symmetry": "B2g", "relative_intensity": null, "raman_active": true, "kinetic_energy": "O 79%, S 21%", "motion": "bends SO₄ groups"}, {"frequency_cm-1": 607, "symmetry": "B3u (∥ a)", "relative_intensity": 10, "raman_active": false, "kinetic_energy": "O 77%, S 23%", "motion": "bends SO₄ groups"}, {"frequency_cm-1": 608, "symmetry": "B3g", "relative_intensity": null, "raman_active": true, "kinetic_energy": "O 77%, S 23%", "motion": "bends SO₄ groups"}, {"frequency_cm-1": 610, "symmetry": "B1g", "relative_intensity": null, "raman_active": true, "kinetic_energy": "O 78%, S 22%", "motion": "bends SO₄ groups"}, {"frequency_cm-1": 612, "symmetry": "B3u (∥ a)", "relative_intensity": 1, "raman_active": false, "kinetic_energy": "O 80%, S 20%", "motion": "bends SO₄ groups"}, {"frequency_cm-1": 612, "symmetry": "B1u (∥ c)", "relative_intensity": 1, "raman_active": false, "kinetic_energy": "O 78%, S 22%", "motion": "bends SO₄ groups"}, {"frequency_cm-1": 616, "symmetry": "Ag", "relative_intensity": null, "raman_active": true, "kinetic_energy": "O 79%, S 21%", "motion": "bends SO₄ groups"}, {"frequency_cm-1": 623, "symmetry": "B2g", "relative_intensity": null, "raman_active": true, "kinetic_energy": "O 81%, S 19%", "motion": "bends SO₄ groups"}, {"frequency_cm-1": 978, "symmetry": "B3u (∥ a)", "relative_intensity": 0, "raman_active": false, "kinetic_energy": "O 100%", "motion": "stretches S–O symmetrically"}, {"frequency_cm-1": 978, "symmetry": "B1u (∥ c)", "relative_intensity": 0, "raman_active": false, "kinetic_energy": "O 100%", "motion": "stretches S–O symmetrically"}, {"frequency_cm-1": 979, "symmetry": "B2g", "relative_intensity": null, "raman_active": true, "kinetic_energy": "O 100%", "motion": "stretches S–O symmetrically"}, {"frequency_cm-1": 979, "symmetry": "Ag", "relative_intensity": null, "raman_active": true, "kinetic_energy": "O 100%", "motion": "stretches S–O symmetrically"}, {"frequency_cm-1": 1088, "symmetry": "Ag", "relative_intensity": null, "raman_active": true, "kinetic_energy": "O 55%, S 45%", "motion": "stretches S–O antisymmetrically"}, {"frequency_cm-1": 1100, "symmetry": "Au", "relative_intensity": null, "raman_active": false, "kinetic_energy": "O 55%, S 45%", "motion": "stretches S–O antisymmetrically"}, {"frequency_cm-1": 1100, "symmetry": "B1u (∥ c)", "relative_intensity": 95, "raman_active": false, "kinetic_energy": "O 55%, S 45%", "motion": "stretches S–O antisymmetrically"}, {"frequency_cm-1": 1102, "symmetry": "B3g", "relative_intensity": null, "raman_active": true, "kinetic_energy": "O 55%, S 45%", "motion": "stretches S–O antisymmetrically"}, {"frequency_cm-1": 1102, "symmetry": "B2u (∥ b)", "relative_intensity": 100, "raman_active": false, "kinetic_energy": "O 55%, S 45%", "motion": "stretches S–O antisymmetrically"}, {"frequency_cm-1": 1105, "symmetry": "B1g", "relative_intensity": null, "raman_active": true, "kinetic_energy": "O 55%, S 45%", "motion": "stretches S–O antisymmetrically"}, {"frequency_cm-1": 1106, "symmetry": "B2g", "relative_intensity": null, "raman_active": true, "kinetic_energy": "O 55%, S 45%", "motion": "stretches S–O antisymmetrically"}, {"frequency_cm-1": 1120, "symmetry": "B3u (∥ a)", "relative_intensity": 99, "raman_active": false, "kinetic_energy": "O 56%, S 44%", "motion": "stretches S–O antisymmetrically"}, {"frequency_cm-1": 1142, "symmetry": "B1u (∥ c)", "relative_intensity": 0, "raman_active": false, "kinetic_energy": "O 55%, S 44%", "motion": "stretches S–O antisymmetrically"}, {"frequency_cm-1": 1143, "symmetry": "Ag", "relative_intensity": null, "raman_active": true, "kinetic_energy": "O 54%, S 45%", "motion": "stretches S–O antisymmetrically"}, {"frequency_cm-1": 1163, "symmetry": "B3u (∥ a)", "relative_intensity": 0, "raman_active": false, "kinetic_energy": "O 55%, S 45%", "motion": "stretches S–O antisymmetrically"}, {"frequency_cm-1": 1164, "symmetry": "B2g", "relative_intensity": null, "raman_active": true, "kinetic_energy": "O 54%, S 46%", "motion": "stretches S–O antisymmetrically"}]}, "ground_state": {"method": "r²SCAN", "program": "dft", "energy_above_hull_meV_per_atom": 0, "magnetic_order": "none"}, "notes_on_the_results": {"notes": ["The second strongest line, at 1120 cm⁻¹, is 99% as strong as the strongest, so a small error could make them change places.", "The Born charges, as means over directions and each element's atoms, are 1.21 for K, 3.23 for S and −1.41 for O. A line's dipole needn't follow from the mean Born charges, since their principal values run from −2.19 to −0.97 for O.", "The remaining notes are on the crystal's structure and ground state.", "Learned potentials relaxed some other structures of this formula and put them higher, and DFT didn't calculate them, so one may still be lower."]}, "run_times": {"this_property": ["r²SCAN DFPT Γ-point phonons, permittivity and Born charges with their ground state (28 atoms, 24 k-points, further k-points of its own for the field's response): 52 s on 16 vCPUs (AMD EPYC)."]}}